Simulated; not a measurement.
{"formula": "LaYTe3", "space_group": "Cmcm", "property": "infrared spectrum", "method": {"name": "r²SCAN+rVV10, from the harmonic vibrations at Γ and the Born charges, with the response to a field in r²SCAN", "program": "dft", "known_error": "In our tests of r²SCAN on 200 measured infrared and Raman lines of 41 crystals, half of the frequencies were within 1.6% and nine in ten within 7%, soft ones worst, but no intensity was compared with a measurement."}, "notes": ["By symmetry, the optical modes are 4Ag + 3B1g + B2g + 4B3g, seen in Raman spectra alone; 5B1u + 5B2u + 3B3u, seen in infrared spectra alone; and 2Au, seen in neither.", "Only a few kinds of bond are examined in naming a mode's motion, so it may also stretch others.", "The lines are at their harmonic, transverse frequencies. Stability away from Γ wasn't calculated. Intensities are areas, averaged over directions and for a mole of the formula as it's written. A relative one has the largest as 100, and is null where symmetry forbids the line. Brackets give the direction of the field that is absorbed. Only the main shares of the kinetic energy are given.", "The remaining notes are on the crystal's structure and ground state.", "With spin–orbit coupling a gap in r²SCAN+rVV10 is usually too narrow, so it needn't be nearer the real one than the gap without."], "caution": "Some of these results are doubtful; see the notes after them.", "values": {"infrared_active_lines": 13, "strongest_line_cm-1": 131, "its_intensity_km_per_mol": 503, "total_intensity_km_per_mol": 1457, "highest_polar_longitudinal_frequency_cm-1": 210, "lines": [{"frequency_cm-1": 46, "symmetry": "B1u (∥ c)", "relative_intensity": 3, "raman_active": false, "kinetic_energy": "Te 70%, Y 15%"}, {"frequency_cm-1": 49, "symmetry": "Au", "relative_intensity": null, "raman_active": false, "kinetic_energy": "Te 58%, Y 42%"}, {"frequency_cm-1": 50, "symmetry": "B3g", "relative_intensity": null, "raman_active": true, "kinetic_energy": "Te 80%, La 20%", "motion": "stretches La–Te"}, {"frequency_cm-1": 54, "symmetry": "B1g", "relative_intensity": null, "raman_active": true, "kinetic_energy": "Te 60%, La 40%"}, {"frequency_cm-1": 62, "symmetry": "B1u (∥ c)", "relative_intensity": 0, "raman_active": false, "kinetic_energy": "Te 60%, Y 29%"}, {"frequency_cm-1": 66, "symmetry": "B3u (∥ a)", "relative_intensity": 1, "raman_active": false, "kinetic_energy": "Te 59%, Y 29%"}, {"frequency_cm-1": 67, "symmetry": "Ag", "relative_intensity": null, "raman_active": true, "kinetic_energy": "Te 51%, La 49%"}, {"frequency_cm-1": 69, "symmetry": "B2u (∥ b)", "relative_intensity": 6, "raman_active": false, "kinetic_energy": "Te 88%"}, {"frequency_cm-1": 79, "symmetry": "Ag", "relative_intensity": null, "raman_active": true, "kinetic_energy": "Te 95%"}, {"frequency_cm-1": 95, "symmetry": "B2u (∥ b)", "relative_intensity": 0, "raman_active": false, "kinetic_energy": "Te 76%, Y 22%"}, {"frequency_cm-1": 95, "symmetry": "B3g", "relative_intensity": null, "raman_active": true, "kinetic_energy": "La 55%, Te 45%"}, {"frequency_cm-1": 98, "symmetry": "B1u (∥ c)", "relative_intensity": 35, "raman_active": false, "kinetic_energy": "La 51%, Te 42%", "motion": "stretches La–Te"}, {"frequency_cm-1": 98, "symmetry": "B1g", "relative_intensity": null, "raman_active": true, "kinetic_energy": "Te 80%, La 20%"}, {"frequency_cm-1": 109, "symmetry": "B2g", "relative_intensity": null, "raman_active": true, "kinetic_energy": "Te 100%"}, {"frequency_cm-1": 111, "symmetry": "B3u (∥ a)", "relative_intensity": 11, "raman_active": false, "kinetic_energy": "La 55%, Te 36%", "motion": "stretches La–Te"}, {"frequency_cm-1": 123, "symmetry": "B1g", "relative_intensity": null, "raman_active": true, "kinetic_energy": "Te 60%, La 40%", "motion": "stretches La–Te"}, {"frequency_cm-1": 125, "symmetry": "B3g", "relative_intensity": null, "raman_active": true, "kinetic_energy": "Te 86%", "motion": "stretches La–Te"}, {"frequency_cm-1": 127, "symmetry": "Au", "relative_intensity": null, "raman_active": false, "kinetic_energy": "Y 58%, Te 42%", "motion": "stretches Y–Te"}, {"frequency_cm-1": 129, "symmetry": "Ag", "relative_intensity": null, "raman_active": true, "kinetic_energy": "Te 88%", "motion": "stretches La–Te"}, {"frequency_cm-1": 131, "symmetry": "B3u (∥ a)", "relative_intensity": 100, "raman_active": false, "kinetic_energy": "Y 47%, Te 42%", "motion": "stretches Y–Te"}, {"frequency_cm-1": 133, "symmetry": "B2u (∥ b)", "relative_intensity": 53, "raman_active": false, "kinetic_energy": "La 56%, Te 43%", "motion": "stretches La–Te"}, {"frequency_cm-1": 135, "symmetry": "Ag", "relative_intensity": null, "raman_active": true, "kinetic_energy": "Te 66%, La 34%", "motion": "stretches La–Te"}, {"frequency_cm-1": 154, "symmetry": "B3g", "relative_intensity": null, "raman_active": true, "kinetic_energy": "Te 89%", "motion": "stretches Y–Te and La–Te"}, {"frequency_cm-1": 159, "symmetry": "B1u (∥ c)", "relative_intensity": 12, "raman_active": false, "kinetic_energy": "Y 79%, Te 21%", "motion": "stretches Y–Te"}, {"frequency_cm-1": 171, "symmetry": "B2u (∥ b)", "relative_intensity": 30, "raman_active": false, "kinetic_energy": "Y 75%, Te 17%", "motion": "stretches Y–Te"}, {"frequency_cm-1": 181, "symmetry": "B2u (∥ b)", "relative_intensity": 3, "raman_active": false, "kinetic_energy": "Y 86%", "motion": "stretches Y–Te"}, {"frequency_cm-1": 189, "symmetry": "B1u (∥ c)", "relative_intensity": 36, "raman_active": false, "kinetic_energy": "Y 56%, Te 44%", "motion": "stretches Y–Te"}]}, "structure": {"cell": {"a": 4.362, "b": 14.216, "c": 10.85}, "sites": [["La", "4c", 0, 0.25, 0.25], ["Y", "4a", 0, 0, 0], ["Te", "4c", 0, 0.9134, 0.25], ["Te", "8f", 0, 0.3549, 0.562]], "relaxed_in": "r²SCAN+rVV10", "starting_structure": "a calculated one from the Alexandria database"}, "ground_state": {"method": "r²SCAN+rVV10", "program": "dft", "energy_above_hull_meV_per_atom": 5, "magnetic_order": "none"}, "notes_on_the_results": {"notes": ["The Born charges, as means over directions and each element's atoms, are 4.14 for La, 4.06 for Y and −2.73 for Te. A line's dipole needn't follow from the mean Born charges, since their principal values run from −3.38 to −1.73 for Te.", "Spin–orbit coupling more than halves the gap in r²SCAN+rVV10, so these values, which leave it out, may be far off.", "The remaining notes are on the crystal's structure and ground state.", "In r²SCAN+rVV10, a gap as narrow as this crystal's is often half the real one, or less."]}, "run_times": {"this_property": ["r²SCAN+rVV10 finite-difference Γ-point phonons with their ground state (10 atoms, 108 k-points): 1.9 min on 16 vCPUs (AMD EPYC).", "r²SCAN DFPT permittivity and Born charges with their ground state (10 atoms, 108 k-points, further k-points of its own for the field's response): 87 s on 16 vCPUs (AMD EPYC).", "Together these used 53 vCPU-minutes."]}}